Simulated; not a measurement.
{"formula": "MgFe6Ge6", "space_group": "P6/mmm", "property": "shifts of the vibrations at Γ with pressure", "method": {"name": "harmonic modes at Γ, from force constants by displacements in r²SCAN, in cells with 2% less and more volume, with the shape and atoms relaxed, in the same magnetic order", "program": "The DFT code, with our own scripts for the modes and their slopes", "known_error": "In our only test on a metal, Sb, the slope was nearly twice the measured one, while in 14 insulators without moments, half of 62 measured slopes, all under 10 cm⁻¹ per GPa, were met within 0.4."}, "notes": ["A Grüneisen parameter is −d ln ν/d ln V, and a slope is that times the frequency over the bulk modulus, both at zero pressure and 0 K.", "In our tests, two codes' Grüneisen parameters differed by up to 0.15 for lines above 170 cm⁻¹, and mostly by up to 0.4 for those from 90 to 150, and none under 90 was compared. For a line near 90 cm⁻¹ that pressure softens fast, they were −5.9 and −4.4.", "In our tests on 20 non-magnetic metals in r²SCAN, 1.5 times the k-points along each axis changed the highest line's Grüneisen parameter by 3% or less in 18, and by 10 and 14% in the other two.", "The k-points can move a metal's low modes far: in our tests a denser mesh raised one by half in one metal, and made a large imaginary one real in another.", "The remaining notes are on the crystal's structure and ground state.", "r²SCAN puts the magnetic metals Cr, Fe and Co too low in energy beside many of their compounds, so one that has been made can seem unstable, most of all where that element is among its competing phases.", "r²SCAN can give a metal moments that are too large, or that the real one lacks, and can choose the wrong order."], "caution": "Some of these results are doubtful; see the notes after them.", "values": {"highest_mode_slope_cm-1_per_GPa": 5.9, "highest_mode_gruneisen_parameter": 2.34, "least_gruneisen_parameter_of_modes_from_50_cm-1": 0.87, "modes": [{"frequency_cm-1": 92, "symmetry": "E1u", "allowed_in": "infrared", "gruneisen_parameter": 2.3, "slope_cm-1_per_GPa": 1.7, "kinetic_energy_and_motion": "Ge 77%, Mg 21%"}, {"frequency_cm-1": 98, "symmetry": "A2u", "allowed_in": "infrared", "gruneisen_parameter": 1.8, "slope_cm-1_per_GPa": 1.4, "kinetic_energy_and_motion": "Ge 68%, Mg 21%"}, {"frequency_cm-1": 108, "symmetry": "E1g", "allowed_in": "Raman", "gruneisen_parameter": 1.1, "slope_cm-1_per_GPa": 1.0, "kinetic_energy_and_motion": "Fe 61%, Ge 39%"}, {"frequency_cm-1": 133, "symmetry": "E1u", "allowed_in": "infrared", "gruneisen_parameter": 1.4, "slope_cm-1_per_GPa": 1.5, "kinetic_energy_and_motion": "Ge 78%, Fe 19%"}, {"frequency_cm-1": 134, "symmetry": "E2g", "allowed_in": "Raman", "gruneisen_parameter": 1.6, "slope_cm-1_per_GPa": 1.8, "kinetic_energy_and_motion": "Ge 86%; stretches Ge–Ge"}, {"frequency_cm-1": 172, "symmetry": "E1g", "allowed_in": "Raman", "gruneisen_parameter": 2.06, "slope_cm-1_per_GPa": 2.8, "kinetic_energy_and_motion": "Fe 54%, Ge 46%; stretches Fe–Ge"}, {"frequency_cm-1": 175, "symmetry": "E2g", "allowed_in": "Raman", "gruneisen_parameter": 1.66, "slope_cm-1_per_GPa": 2.3, "kinetic_energy_and_motion": "Ge 99%; stretches Ge–Ge"}, {"frequency_cm-1": 179, "symmetry": "E1u", "allowed_in": "infrared", "gruneisen_parameter": 2.06, "slope_cm-1_per_GPa": 2.9, "kinetic_energy_and_motion": "Fe 50%, Ge 41%; stretches Fe–Ge"}, {"frequency_cm-1": 193, "symmetry": "B2g", "allowed_in": "neither Raman nor infrared", "gruneisen_parameter": 0.88, "slope_cm-1_per_GPa": 1.4, "kinetic_energy_and_motion": "Fe 100%"}, {"frequency_cm-1": 195, "symmetry": "B1g", "allowed_in": "neither Raman nor infrared", "gruneisen_parameter": 1.42, "slope_cm-1_per_GPa": 2.2, "kinetic_energy_and_motion": "Ge 69%, Fe 31%"}, {"frequency_cm-1": 199, "symmetry": "B1u", "allowed_in": "neither Raman nor infrared", "gruneisen_parameter": 0.87, "slope_cm-1_per_GPa": 1.4, "kinetic_energy_and_motion": "Fe 100%"}, {"frequency_cm-1": 214, "symmetry": "A1g", "allowed_in": "Raman", "gruneisen_parameter": 1.84, "slope_cm-1_per_GPa": 3.1, "kinetic_energy_and_motion": "Ge 73%, Fe 27%; stretches Ge–Ge and Fe–Ge"}, {"frequency_cm-1": 217, "symmetry": "E1u", "allowed_in": "infrared", "gruneisen_parameter": 1.9, "slope_cm-1_per_GPa": 3.3, "kinetic_energy_and_motion": "Mg 60%, Ge 29%"}, {"frequency_cm-1": 219, "symmetry": "B1g", "allowed_in": "neither Raman nor infrared", "gruneisen_parameter": 1.86, "slope_cm-1_per_GPa": 3.2, "kinetic_energy_and_motion": "Ge 99%; stretches Fe–Ge"}, {"frequency_cm-1": 224, "symmetry": "A2u", "allowed_in": "infrared", "gruneisen_parameter": 1.75, "slope_cm-1_per_GPa": 3.1, "kinetic_energy_and_motion": "Ge 78%, Mg 22%; stretches Fe–Ge"}, {"frequency_cm-1": 228, "symmetry": "E2u", "allowed_in": "neither Raman nor infrared", "gruneisen_parameter": 1.57, "slope_cm-1_per_GPa": 2.8, "kinetic_energy_and_motion": "Fe 100%; stretches Fe–Ge"}, {"frequency_cm-1": 239, "symmetry": "A1g", "allowed_in": "Raman", "gruneisen_parameter": 1.74, "slope_cm-1_per_GPa": 3.3, "kinetic_energy_and_motion": "Fe 73%, Ge 27%; stretches Fe–Ge"}, {"frequency_cm-1": 243, "symmetry": "E1g", "allowed_in": "Raman", "gruneisen_parameter": 2.17, "slope_cm-1_per_GPa": 4.2, "kinetic_energy_and_motion": "Fe 85%, Ge 15%; stretches Fe–Ge"}, {"frequency_cm-1": 246, "symmetry": "E1u", "allowed_in": "infrared", "gruneisen_parameter": 2.32, "slope_cm-1_per_GPa": 4.5, "kinetic_energy_and_motion": "Fe 75%, Ge 20%; stretches Fe–Ge"}, {"frequency_cm-1": 252, "symmetry": "A2u", "allowed_in": "infrared", "gruneisen_parameter": 1.48, "slope_cm-1_per_GPa": 3.0, "kinetic_energy_and_motion": "Mg 54%, Ge 45%"}, {"frequency_cm-1": 274, "symmetry": "E2g", "allowed_in": "Raman", "gruneisen_parameter": 1.55, "slope_cm-1_per_GPa": 3.4, "kinetic_energy_and_motion": "Fe 85%, Ge 15%; stretches Fe–Ge"}, {"frequency_cm-1": 286, "symmetry": "B2u", "allowed_in": "neither Raman nor infrared", "gruneisen_parameter": 2.5, "slope_cm-1_per_GPa": 5.7, "kinetic_energy_and_motion": "Fe 100%"}, {"frequency_cm-1": 308, "symmetry": "A2u", "allowed_in": "infrared", "gruneisen_parameter": 1.76, "slope_cm-1_per_GPa": 4.3, "kinetic_energy_and_motion": "Ge 53%, Fe 47%; stretches Fe–Ge"}, {"frequency_cm-1": 316, "symmetry": "B1g", "allowed_in": "neither Raman nor infrared", "gruneisen_parameter": 2.34, "slope_cm-1_per_GPa": 5.9, "kinetic_energy_and_motion": "Fe 68%, Ge 32%; stretches Fe–Ge"}], "bulk_modulus_GPa": 126, "percent_change_of_axes_for_1_percent_of_volume": {"a": 0.36, "c": 0.28}}, "structure": {"cell": {"a": 5.065, "c": 8.099}, "sites": [["Mg", "1a", 0, 0, 0], ["Fe", "6i", 0.5, 0, 0.2489], ["Ge", "2c", "1/3", "2/3", 0], ["Ge", "2d", "1/3", "2/3", 0.5], ["Ge", "2e", 0, 0, 0.3407]], "relaxed_in": "r²SCAN", "starting_structure": "a measured one from the Crystallography Open Database"}, "ground_state": {"method": "r²SCAN", "program": "dft", "energy_above_hull_meV_per_atom": 25, "magnetic_order": "antiferromagnetic"}, "notes_on_the_results": {"notes": ["If it's really a metal, free electrons largely hide the infrared lines.", "A separate calculation of its harmonic spectrum, by frozen waves, found no imaginary mode at its own wavevectors."]}, "run_times": {"this_property": ["r²SCAN relaxation in a fixed cell, 5 runs (13 atoms, 600 k-points, spin-polarised): from 32 s (2 steps) to 41 s (3 steps) on 16 vCPUs (AMD EPYC), summing to 2.9 min.", "r²SCAN finite-difference Γ-point phonons with their ground state, 3 runs (13 atoms, 600 k-points, spin-polarised): 17 to 20 min each on 16 vCPUs (AMD EPYC), summing to 56 min.", "Together these used 16 vCPU-hours."]}}